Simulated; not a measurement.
{"formula": "Ti3O", "space_group": "Cmmm", "property": "plasma frequency and Fermi velocity", "method": {"name": "r²SCAN", "program": "The DFT code and BoltzTraP2 26.3.1", "known_error": "In our tests on 28 metals, its plasma frequencies missed the measured ones by 13% in the median and were mostly too high, most of all in the magnets Fe and FeSn, at 1.7 and 2.6 times the measured."}, "notes": ["BoltzTraP2 interpolated the bands from 591 irreducible k-points. The sums over the Fermi surface are at 300 K, without spin–orbit coupling. The plasma frequency is Drude's, unscreened. All electrons are taken to have one mean free path λ, which isn't calculated. Correlations that make electrons heavier are left out."], "values": {"plasma_frequency_eV": 3.61, "rms_fermi_velocity_1e5_m_per_s": 3.63, "resistivity_times_mean_free_path_1e-16_ohm_m2": 14.5, "lowest_plasma_frequency_eV": 2.93, "highest_plasma_frequency_eV": 4.4, "resistivity_times_mean_free_path_along_best_axis_1e-16_ohm_m2": 9.75, "resistivity_times_mean_free_path_along_worst_axis_1e-16_ohm_m2": 25.4}, "structure": {"cell": {"a": 4.446, "b": 8.257, "c": 2.909}, "sites": [["Ti", "2a", 0, 0, 0], ["Ti", "4j", 0, 0.3267, 0.5], ["O", "2b", 0.5, 0, 0]], "relaxed_in": "r²SCAN", "starting_structure": "a calculated one from the Open Quantum Materials Database"}, "ground_state": {"method": "r²SCAN", "program": "dft", "energy_above_hull_meV_per_atom": 0, "magnetic_order": "none"}, "notes_on_the_results": {"notes": ["The plasma frequency is 4.40 eV along a, 3.34 along b and 2.93 along c, with a root mean square of 3.61. On their own k-mesh, these sums have 0.51 states per eV and atom at the Fermi level.", "The resistivity times λ is 9.75 × 10⁻¹⁶ Ω m² along a, 15.5 along b and 25.4 along c, with a harmonic mean of 14.5."]}, "run_times": {"this_property": ["r²SCAN single point with band energies, 3 runs (4 atoms, 880 k-points): from 10 s (bands at 238 k-points) to 13 s (bands at 591 k-points) on 4 vCPUs (AMD EPYC), summing to 34 s.", "BoltzTraP2, band interpolation and Boltzmann transport, 2 runs (4 atoms): 6 s (4 bands, 238 irreducible k-points) and 6 s (5 bands, 591 irreducible k-points) on 4 vCPUs (AMD EPYC).", "Together these used 3.1 vCPU-minutes."]}}